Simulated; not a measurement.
{"formula": "CaAuGaAl", "space_group": "Amm2", "property": "Mössbauer parameters", "of": {"nucleus": "197Au"}, "method": {"name": "r²SCAN", "program": "dft", "known_error": "Those of linear gold(I) were 11 to 38% too small, and those of square-planar gold(III) up to 1.9 mm/s off, most of all where the measured one is near zero."}, "notes": ["Spin–orbit coupling is left out, which can move the gradients at and beside Au. In our tests it moved some heavy elements' by next to nothing, and Bi's in Bi₂Se₃ by over half.", "The line was fitted to shifts from −1.47 to +2.45 mm/s, so one outside that range may be further off."], "structure": {"cell": {"a": 6.902, "b": 4.423, "c": 10.334}, "sites": [["Ca", "2a", 0, 0, 0], ["Ca", "2b", 0.5, 0, 0.159], ["Au", "2a", 0, 0, 0.2843], ["Au", "2b", 0.5, 0, 0.8672], ["Ga", "4c", 0.306, 0, 0.4541], ["Al", "4c", 0.1942, 0, 0.7178]], "relaxed_in": "r²SCAN", "starting_structure": "a calculated one from the Open Quantum Materials Database"}, "values": {"sites": {"Au1": {"isomer_shift_mm_per_s": null, "quadrupole_splitting_mm_per_s": -1.38, "Vzz_1e21_V_per_m2": -12.9, "asymmetry": 0.19, "Vzz_axis": "along b"}, "Au2": {"isomer_shift_mm_per_s": null, "quadrupole_splitting_mm_per_s": 0.59, "Vzz_1e21_V_per_m2": 5.58, "asymmetry": 0.09, "Vzz_axis": "along a"}}}, "ground_state": {"method": "r²SCAN", "program": "dft", "energy_above_hull_meV_per_atom": 53, "magnetic_order": "none"}, "notes_on_the_results": {"notes": ["The parameters are for atoms at rest. Velocities are for the γ ray of 77.3 keV. The splitting has the sign of eQVzz, for the ground level's tabulated quadrupole moment Q of +547 mb (Stone, IAEA, INDC(NDS)-0833, 2021). A site's number counts its element's sites in the structure's order.", "At Au1 the isomer shift comes out as +4.45 mm/s.", "At Au2 the isomer shift comes out as +4.28 mm/s.", "By Löwdin's projections in the DFT code, Au1's d orbitals hold 9.53 electrons, and dxy + dx²−y² − (dxz + dyz)/2 − dz² is +0.02, with z along the axis of Vzz; Au2's d orbitals hold 9.53 electrons, and dxy + dx²−y² − (dxz + dyz)/2 − dz² is +0.03, with z along the axis of Vzz. These counts move charge from anions to cations, so they compare only between sites with like neighbours, and to about 0.03 electron. A positive imbalance makes Vzz more positive, but uneven p orbitals, which aren't counted, often outweigh it.", "The isomer shift is against a source in Pt, from the density at the nucleus by a straight line that is fitted to the measured shifts of 12 sites. It misses those by nearly a fifth of their range, so the shift isn't given as a value."]}, "run_times": {"this_property": ["r²SCAN single point with electric field gradients (8 atoms, 2,700 k-points): 3.0 min on 4 vCPUs (Intel Xeon).", "r²SCAN single point with electric field gradients on a coarser k-mesh as a check (8 atoms, 1,344 k-points): 76 s on 4 vCPUs (Intel Xeon).", "r²SCAN single point (8 atoms, 576 k-points): 43 s on 4 vCPUs (Intel Xeon).", "Together these used 20 vCPU-minutes."]}}